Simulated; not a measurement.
{"formula": "Sr2MnSbO6", "space_group": "I4/m", "property": "effective masses", "method": {"name": "r²SCAN+U without spin–orbit coupling or phonons, as the bare bands' conductivity masses, averaged over each edge's carriers at 300 K", "program": "The DFT code and BoltzTraP2 26.3.1", "known_error": "We have no test on magnets, whose masses depend strongly on the functional and the U."}, "notes": ["A carrier's mass is the harmonic mean over directions.", "The distance to the next band is the least at one k-point, among the states within 0.1 eV of the edge.", "A density-of-states mass is that of one band with both spins which would hold as many carriers.", "The moments are held in their order, which a real crystal may have lost at 300 K. Another order, even of nearly the same energy, can halve or double a heavy mass.", "These masses can depend strongly on the U, and with the same U two codes differed by a quarter in one of our tests. Real carriers in such a crystal may hop as small polarons, which are left out.", "Coordinates of k are in the reciprocal axes of the conventional cell.", "The remaining notes are on the crystal's structure and ground state.", "In our tests on oxides, the gap in r²SCAN with a U missed measured ones by 0.5 eV on average, and was about as often too wide as too narrow.", "r²SCAN+U can choose the wrong magnetic order, or give one to a crystal that really has none."], "caution": "Some of these results are doubtful; see the notes after them.", "structure": {"cell": {"a": 5.459, "c": 8.385}, "sites": [["Sr", "4d", 0, 0.5, 0.25], ["Mn", "2a", 0, 0, 0], ["Sb", "2b", 0, 0, 0.5], ["O", "4e", 0, 0, 0.2665], ["O", "8h", 0.1999, 0.2915, 0]], "relaxed_in": "r²SCAN+U (U = 1.7 eV on Mn)", "starting_structure": "a calculated one from the Open Quantum Materials Database"}, "values": {"electron_mass_mₑ": 1.1, "electron_masses_by_direction_mₑ": {"in the ab plane": 1.6, "along c": 0.65}, "electron_density_of_states_mass_mₑ": 1.1, "effective_density_of_conduction_states_at_300_K_per_cm3": 3.1e+19, "conduction_bottom_at": "zone-boundary point k = (0.5, 0.5, 0.5)", "distance_to_the_next_conduction_band_of_its_spin_eV": 4.6, "distance_to_the_conduction_bottom_of_the_other_spin_eV": 1.35, "hole_mass_mₑ": 0.87, "hole_masses_by_direction_mₑ": {"in the ab plane": 1.7, "along c": 0.44}, "hole_density_of_states_mass_mₑ": 0.67, "effective_density_of_valence_states_at_300_K_per_cm3": 1.4e+19, "valence_top_at": "Γ", "distance_to_the_next_valence_band_of_its_spin_eV": 1.05, "distance_to_the_valence_top_of_the_other_spin_eV": 1.21}, "ground_state": {"method": "r²SCAN+U", "program": "dft", "energy_above_hull_meV_per_atom": 0, "magnetic_order": "ferromagnetic"}, "notes_on_the_results": {"notes": ["The gap of these bands, 0.81 eV, is well under HSE06's, 2.01, but HSE06 can overstate the gaps of such compounds, so either may be the nearer.", "The remaining notes are on the crystal's structure and ground state.", "The crystal's relaxation began in space group P-1 with 10 atoms in the primitive cell, and ended within 0.03 Å of the higher symmetry of space group I4/m.", "The gap depends on the magnetic order: on the k-points of the final runs in r²SCAN+U, an order with opposed spins at +8.2 meV per Mn has a gap about 0.6 eV wider than the given order's."]}, "run_times": {"this_property": ["r²SCAN+U single point with band energies, 6 runs (10 atoms, 8×8×8 k-mesh, spin-polarised): from 13 s (bands at 320 k-points) to 21 s (bands at 292 k-points) on 16 vCPUs (AMD EPYC), summing to 99 s.", "BoltzTraP2, band interpolation and Boltzmann transport (10 atoms, 2 bands, 648 irreducible k-points): 42 s on 4 vCPUs (AMD EPYC).", "Together these used 29 vCPU-minutes."]}}